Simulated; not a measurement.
{"formula": "Zn(NH3)CO3", "space_group": "Pna2_1", "property": "Pockels effect", "method": {"name": "r²SCAN perturbation theory for χ⁽²⁾, the Raman tensors and the Born charges, and r²SCAN+rVV10 finite displacements for the vibrations at Γ, in a clamped cell at 0 K and at low optical frequency", "program": "The DFT code, with our own scripts for combining those by Veithen, Gonze and Ghosez's formula", "known_error": "In our tests on ten bulk crystals with gaps over 1.5 eV in r²SCAN, a main entry was typically 16% from the measured one and 0.6 to 1.3 times it, but three or four times off against films of AlN and GaN, and other entries were rougher."}, "notes": ["r is in Voigt's notation, with x, y and z along a, b and c. Symmetry gives the entries that aren't listed, and all change sign in the inverted crystal.", "Each largest value is over all polarisations of the light and directions of the field. The field's sense, which isn't given, is the one that makes r positive, and its parts' signs follow that.", "A field E changes the refractive index n by −n³rE/2.", "The groups that contain hydrogen are held in one orientation here. In a real crystal such groups often turn or are disordered, which can average their share of the effect away.", "r²SCAN can make the gap of an oxide of Zn far too narrow and the electrons' response too large, as in our tests it made ZnO's d₃₃ three times what Zu et al. (arXiv:2304.14532) measured.", "The remaining notes are on the crystal's structure and ground state.", "The gap in r²SCAN+rVV10 is typically 20 to 30% too narrow, by our tests."], "structure": {"cell": {"a": 9.197, "b": 7.544, "c": 5.256}, "sites": [["Zn", "4a", 0.1426, 0.1825, 0], ["C", "4a", 0.122, 0.8616, 0.2578], ["O", "4a", 0.0148, 0.1065, 0.7241], ["O", "4a", 0.1606, 0.7188, 0.3731], ["O", "4a", 0.218, 0.9687, 0.1745], ["N", "4a", 0.0607, 0.3455, 0.2605], ["H", "4a", 0.0446, 0.6304, 0.7112], ["H", "4a", 0.0612, 0.2818, 0.4321], ["H", "4a", 0.11, 0.4654, 0.2861]], "relaxed_in": "r²SCAN+rVV10", "starting_structure": "a calculated one from the Materials Project"}, "values": {"largest_r_pm_per_V": 2.55, "largest_n3r_pm_per_V": 9.36, "largest_n3r_over_the_permittivity_along_the_field_pm_per_V": 1.88, "of_the_largest_r": {"light_polarised": "at θ = 41° from z and φ = 90° from x", "field": "at θ = 54° from z and φ = 90° from x", "electrons_part_pm_per_V": 0.58, "ions_part_pm_per_V": 1.97, "clamped_permittivity_along_the_field": 5.01, "vibrations_that_give_most": [{"frequency_cm-1": 121, "part_pm_per_V": 0.92, "kinetic_energy": "74% on O"}, {"frequency_cm-1": 187, "part_pm_per_V": 0.39, "kinetic_energy": "44% on N, 30% on O and 15% on H"}, {"frequency_cm-1": 122, "part_pm_per_V": 0.34, "kinetic_energy": "78% on O and 12% on Zn"}]}, "r_pm_per_V": {"r42": -2.09, "r33": -1.88, "r23": -0.98, "r13": 0.47, "r51": -0.03}, "electrons_parts_pm_per_V": {"r42": -0.48, "r33": -0.26, "r23": -0.44, "r13": 0.33, "r51": 0.37}, "ions_parts_pm_per_V": {"r42": -1.61, "r33": -1.62, "r23": -0.54, "r13": 0.13, "r51": -0.4}, "refractive_indices_for_light_polarised": {"along a": 1.6, "along b": 1.582, "along c": 1.513}}, "ground_state": {"method": "r²SCAN+rVV10", "program": "dft", "energy_above_hull_meV_per_atom": 3, "magnetic_order": "none"}, "notes_on_the_results": {"notes": ["The electrons' response keeps r²SCAN's own gap, which is about 4.4 eV on its k-mesh, though a mesh can miss the band edges. The cell is clamped, as above its acoustic resonances, so the part that a piezoelectric strain adds is left out.", "The product n³r is largest for about the same light and field as r.", "The ratio of n³r to the clamped permittivity along the field is largest for about the same light and field as r."]}, "run_times": {"this_property": ["r²SCAN DFPT Raman tensors and χ⁽²⁾ with their ground state (36 atoms, 12 k-points, 45-point k-mesh for the density and further k-points of its own for the field's response): 2.4 min on 16 vCPUs (Intel Xeon).", "r²SCAN+rVV10 finite-difference Γ-point phonons with their ground state (36 atoms, 45 k-points): 7.3 min on 16 vCPUs (Intel Xeon).", "r²SCAN DFPT permittivity and Born charges with their ground state (36 atoms, 45 k-points, further k-points of its own for the field's response): 20 s on 16 vCPUs (AMD EPYC).", "Together these used 2.7 vCPU-hours."]}}